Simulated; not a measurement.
{"material": "Bi(0001) on ThO₂(111) (fluorite structure)", "family": "metal films on oxides and halides", "design": {"metal": "Bi(0001)", "substrate": "ThO2(111)"}, "interface": "Bi(0001) on ThO₂(111) (fluorite structure)", "metal_structure": "α-arsenic", "model": "A clean film on a clean face, at 0 K. It is strained to a common cell with at least six of its atoms to a layer, and never to a smaller one or a multiple of that, even where the two lattices match, so it usually meets the face at many different sites. The work of adhesion is the work to part them, or twice the metal's surface energy if that is less. The contact angle follows from it by the Young–Dupré equation.", "method": "r²SCAN+rVV10 with PAW at 450 eV, in the DFT code. The learned potential PET-MAD searched for the face's reconstruction and the film's placing, and DFT relaxed the lowest that it found, with the ceramic's lower half held and the film's outer layers rigid. There is no dipole correction. Each material's crystal and surface energy, and an insulator's band edges, were calculated once beforehand, and aren't among this design's timed runs.", "check_against_measurements": {"summary": "The work of adhesion was compared with published wetting, mostly read at second hand (Harding 1970, Ogino 1973, Li 1992, Gladkikh 2015, and others). Nearly all is of liquid drops, whose works were divided by 0.78, the median ratio of the liquids' measured tensions to the calculated surface energies. On 46 pairs, changes were 0.73 J/m² off, against 0.84 for predicting none, but changes of substrate alone were no better than predicting none, and Fe, Co and Ni on silica came out about 1 J/m² too low. So the least change is supported only for a change of metal. A single contact angle, fitted to all pairs, does better, at 0.60. Pairs that reacted in the laboratory were left out, though some are allowed here, such as Ti on MgO. The angle was not scored, and the height and the barrier are unchecked. Three pairs that were found later, on Y₂O₃ and BaTiO₃, were missed by 0.4 to 0.6 J/m², and leave those figures nearly as they are. Only 16 of the listed crystals were compared, so the rest are unchecked, as are films of Sb, Bi and compounds.", "properties": {"work of adhesion": {"bar": "missed, with an error in a change of 0.73 J/m² where at most 0.45 was allowed, and 73% of signs right where 80% were needed", "least_change_taken_as_resolved": "0.8 J/m²"}}, "failed": {"a work of adhesion's change between two substrates": "an error in a change of 0.68 J/m², against a bar of 0.45 and 0.60 for predicting no change"}}, "warnings": ["There is no spin–orbit coupling, which weakens the bonds of metallic bismuth, and lowers the conduction edge of a compound of lead or bismuth."], "work_of_adhesion_J_per_m2": 0.36, "work_to_part_J_per_m2": 0.36, "work_to_part_before_sides_relax_J_per_m2": 0.36, "work_to_part_by_PET_MAD_J_per_m2": 0.17, "given_back_as_sides_relax_J_per_m2": {"film": 0.0, "ceramic": 0.0}, "contact_angle_degrees": 82, "metal_surface_energy_J_per_m2": 0.31, "ceramic_surface_energy_mean_of_both_faces_J_per_m2": 1.17, "first_layer_above_highest_ceramic_atom_angstrom": 2.89, "first_layer_to_nearest_ceramic_atom": {"Bi–O": {"least_angstrom": 3.03, "mean_angstrom": 3.29, "film_atoms": 7, "film_atoms_near_the_least": 4, "near_means_within_angstrom": 0.35}, "Bi–Th": {"least_angstrom": 3.73, "mean_angstrom": 3.89, "film_atoms": 7, "film_atoms_near_the_least": 7, "near_means_within_angstrom": 0.35}}, "in_the_top_angstrom_of_a_cell_of_the_bare_face": "1 O and 1 Th", "area_angstrom2": 121.6, "film_principal_strains": [-0.0091, -0.0091], "angle_as_laid_between_film_shortest_in_plane_bond_and_face_shortest_repeat_degrees": 19.1, "k_mesh": [3, 3, 1], "electron_barrier_with_HSE06_edges_eV": 3.0, "ceramic_HSE06_gap_on_its_mesh_eV": 6.26, "barrier_range_over_the_middle_atoms_eV": 0.2, "barrier_definition": "The bulk's HSE06 conduction edge, lined up on the electrostatic potential at the slab's middle atoms, less the slab's r²SCAN+rVV10 Fermi level. The range is the span of those atoms' line-ups. That span is between single sites of a thin, relaxed slab, and isn't the mean's error. In 173 test designs the innermost atoms alone moved the mean by at most about 0.25 eV.", "bulk_HSE06_and_r2SCAN_edges_seconds_on_16_CPUs": 8, "crystals": ["Bi is indexed in R-3m, with a = 4.521 Å, c = 12.034 Å, as DFT relaxed it. It started from the Crystallography Open Database's entry 9009658, which PET-MAD relaxed first."], "structure_relaxed_by_PET_MAD": {"cell_angstrom": [[5.926, 10.264, 0.0], [-11.852, 0.0, 0.0], [0.0, 0.0, 31.989]], "elements": ["O", "O", "O", "O", "O", "O", "O", "O", "O", "Th", "Th", "Th", "Th", "Th", "Th", "Th", "Th", "Th", "O", "O", "O", "O", "O", "O", "O", "O", "O", "O", "O", "O", "O", "O", "O", "O", "O", "O", "Th", "Th", "Th", "Th", "Th", "Th", "Th", "Th", "Th", "O", "O", "O", "O", "O", "O", "O", "O", "O", "O", "O", "O", "O", "O", "O", "O", "O", "O", "Th", "Th", "Th", "Th", "Th", "Th", "Th", "Th", "Th", "O", "O", "O", "O", "O", "O", "O", "O", "O", "Bi", "Bi", "Bi", "Bi", "Bi", "Bi", "Bi", "Bi", "Bi", "Bi", "Bi", "Bi", "Bi", "Bi", "Bi", "Bi", "Bi", "Bi", "Bi", "Bi", "Bi", "Bi", "Bi", "Bi", "Bi", "Bi", "Bi", "Bi", "Bi", "Bi", "Bi", "Bi", "Bi", "Bi", "Bi", "Bi", "Bi", "Bi", "Bi", "Bi", "Bi", "Bi"], "positions_angstrom": [[-3.952, 2.282, 5.5], [-1.977, 5.703, 5.5], [-0.001, 9.124, 5.5], [-0.001, 2.282, 5.5], [1.974, 5.703, 5.5], [3.949, 9.124, 5.5], [-7.902, 2.282, 5.5], [-5.927, 5.703, 5.5], [-3.952, 9.124, 5.5], [-5.928, 1.142, 6.263], [-3.953, 4.563, 6.263], [-1.977, 7.984, 6.263], [-1.977, 1.142, 6.263], [-0.002, 4.563, 6.263], [1.973, 7.984, 6.263], [-9.878, 1.142, 6.263], [-7.903, 4.563, 6.263], [-5.928, 7.984, 6.263], [-7.902, -0.0, 7.082], [-5.927, 3.421, 7.082], [-3.952, 6.842, 7.082], [-3.952, -0.0, 7.082], [-1.977, 3.421, 7.082], [-0.001, 6.842, 7.082], [-0.001, -0.0, 7.082], [1.974, 3.421, 7.082], [3.949, 6.842, 7.082], [-5.926, 1.14, 8.637], [-3.951, 4.561, 8.637], [-1.975, 7.982, 8.637], [-1.975, 1.14, 8.637], [-0.0, 4.561, 8.637], [1.975, 7.982, 8.637], [-9.876, 1.14, 8.637], [-7.901, 4.561, 8.637], [-5.926, 7.982, 8.637], [-7.901, 0.0, 9.46], [-5.926, 3.421, 9.46], [-3.95, 6.842, 9.46], [-3.95, 0.0, 9.46], [-1.975, 3.421, 9.46], [-0.0, 6.842, 9.46], [0.0, 0.0, 9.46], [1.975, 3.421, 9.46], [3.95, 6.842, 9.46], [-3.953, 2.282, 10.282], [-1.976, 5.706, 10.283], [-0.001, 9.129, 10.286], [-0.007, 2.281, 10.286], [1.973, 5.703, 10.284], [3.95, 9.122, 10.285], [-7.906, 2.284, 10.283], [-5.924, 5.701, 10.285], [-3.952, 9.126, 10.288], [-7.905, 0.006, 11.815], [-5.931, 3.415, 11.826], [-3.953, 6.845, 11.815], [-3.944, 0.004, 11.823], [-1.988, 3.428, 11.822], [-0.005, 6.852, 11.81], [-11.858, 0.001, 11.813], [-9.89, 3.413, 11.811], [-7.895, 6.838, 11.811], [-3.952, 2.287, 12.69], [-1.989, 5.718, 12.666], [0.014, 9.127, 12.668], [-0.01, 2.292, 12.663], [1.972, 5.702, 12.643], [3.963, 9.129, 12.667], [-7.907, 2.267, 12.677], [-5.936, 5.695, 12.673], [-3.951, 9.127, 12.657], [-5.928, 1.131, 13.377], [-3.966, 4.571, 13.38], [-1.975, 8.002, 13.366], [-1.975, 1.148, 13.382], [-0.015, 4.582, 13.356], [1.99, 7.97, 13.357], [-9.898, 1.135, 13.375], [-7.929, 4.546, 13.359], [-5.924, 7.975, 13.37], [-9.788, 12.729, 16.576], [-2.115, 11.322, 16.488], [-5.524, 14.175, 16.568], [2.932, 17.06, 16.485], [-1.28, 15.696, 16.55], [-4.76, 18.624, 16.567], [-6.447, 9.827, 16.473], [-7.231, 12.228, 18.17], [-11.497, 10.796, 18.192], [-2.973, 13.717, 18.164], [-6.415, 16.63, 18.17], [1.241, 15.193, 18.178], [-2.166, 18.142, 18.139], [-3.852, 9.31, 18.005], [-8.935, 10.301, 20.865], [-1.316, 8.835, 20.865], [-4.702, 11.767, 20.865], [-8.088, 14.7, 20.865], [-0.469, 13.233, 20.865], [-3.855, 16.166, 20.865], [0.377, 17.632, 20.865], [-9.781, 12.745, 22.478], [-2.162, 11.278, 22.478], [-5.548, 14.211, 22.478], [2.917, 17.144, 22.478], [-1.316, 15.677, 22.478], [-4.702, 18.61, 22.478], [-6.395, 9.812, 22.478], [-7.242, 12.256, 24.876], [-11.474, 10.79, 24.876], [-3.009, 13.722, 24.876], [-6.395, 16.655, 24.876], [1.224, 15.188, 24.876], [-2.162, 18.121, 24.876], [-3.855, 9.323, 24.876], [-8.935, 10.301, 26.489], [-1.316, 8.835, 26.489], [-4.702, 11.767, 26.489], [-8.088, 14.7, 26.489], [-0.469, 13.233, 26.489], [-3.855, 16.166, 26.489], [0.377, 17.632, 26.489]]}, "structure_relaxed_by_DFT": {"cell_angstrom": [[5.926, 10.264, 0.0], [-11.852, 0.0, 0.0], [0.0, 0.0, 31.989]], "elements": ["O", "O", "O", "O", "O", "O", "O", "O", "O", "Th", "Th", "Th", "Th", "Th", "Th", "Th", "Th", "Th", "O", "O", "O", "O", "O", "O", "O", "O", "O", "O", "O", "O", "O", "O", "O", "O", "O", "O", "Th", "Th", "Th", "Th", "Th", "Th", "Th", "Th", "Th", "O", "O", "O", "O", "O", "O", "O", "O", "O", "O", "O", "O", "O", "O", "O", "O", "O", "O", "Th", "Th", "Th", "Th", "Th", "Th", "Th", "Th", "Th", "O", "O", "O", "O", "O", "O", "O", "O", "O", "Bi", "Bi", "Bi", "Bi", "Bi", "Bi", "Bi", "Bi", "Bi", "Bi", "Bi", "Bi", "Bi", "Bi", "Bi", "Bi", "Bi", "Bi", "Bi", "Bi", "Bi", "Bi", "Bi", "Bi", "Bi", "Bi", "Bi", "Bi", "Bi", "Bi", "Bi", "Bi", "Bi", "Bi", "Bi", "Bi", "Bi", "Bi", "Bi", "Bi", "Bi", "Bi"], "positions_angstrom": [[-3.952, 2.282, 5.5], [-1.977, 5.703, 5.5], [-0.001, 9.124, 5.5], [-0.001, 2.282, 5.5], [1.974, 5.703, 5.5], [3.949, 9.124, 5.5], [-7.902, 2.282, 5.5], [-5.927, 5.703, 5.5], [-3.952, 9.124, 5.5], [-5.928, 1.142, 6.263], [-3.953, 4.563, 6.263], [-1.977, 7.984, 6.263], [-1.977, 1.142, 6.263], [-0.002, 4.563, 6.263], [1.973, 7.984, 6.263], [-9.878, 1.142, 6.263], [-7.903, 4.563, 6.263], [-5.928, 7.984, 6.263], [-7.902, -0.0, 7.082], [-5.927, 3.421, 7.082], [-3.952, 6.842, 7.082], [-3.952, -0.0, 7.082], [-1.977, 3.421, 7.082], [-0.001, 6.842, 7.082], [-0.001, -0.0, 7.082], [1.974, 3.421, 7.082], [3.949, 6.842, 7.082], [-5.926, 1.14, 8.637], [-3.951, 4.561, 8.637], [-1.975, 7.982, 8.637], [-1.975, 1.14, 8.637], [-0.0, 4.561, 8.637], [1.975, 7.982, 8.637], [-9.876, 1.14, 8.637], [-7.901, 4.561, 8.637], [-5.926, 7.982, 8.637], [-7.901, 0.0, 9.46], [-5.926, 3.421, 9.46], [-3.95, 6.842, 9.46], [-3.95, 0.0, 9.46], [-1.975, 3.421, 9.46], [0.0, 6.842, 9.46], [0.0, 0.0, 9.46], [1.975, 3.421, 9.46], [3.95, 6.842, 9.46], [-3.952, 2.279, 10.281], [-1.975, 5.704, 10.284], [-0.002, 9.128, 10.284], [-0.004, 2.276, 10.285], [1.976, 5.701, 10.282], [3.953, 9.12, 10.285], [-7.904, 2.281, 10.283], [-5.92, 5.702, 10.284], [-3.951, 9.124, 10.288], [-7.907, 0.004, 11.842], [-5.932, 3.42, 11.843], [-3.946, 6.848, 11.843], [-3.945, -0.008, 11.842], [-1.977, 3.425, 11.841], [0.002, 6.852, 11.836], [-11.855, -0.005, 11.842], [-9.891, 3.417, 11.837], [-7.894, 6.833, 11.837], [-3.953, 2.28, 12.671], [-1.985, 5.71, 12.66], [0.001, 9.131, 12.661], [-0.011, 2.275, 12.66], [1.976, 5.699, 12.644], [3.959, 9.121, 12.662], [-7.907, 2.272, 12.664], [-5.922, 5.697, 12.665], [-3.953, 9.126, 12.667], [-5.922, 1.134, 13.401], [-3.955, 4.569, 13.404], [-1.963, 8.008, 13.412], [-1.975, 1.142, 13.406], [-0.015, 4.586, 13.399], [2.004, 7.964, 13.403], [-9.9, 1.138, 13.414], [-7.926, 4.539, 13.401], [-5.917, 7.968, 13.415], [-9.792, 12.743, 16.392], [-2.099, 11.292, 16.292], [-5.524, 14.176, 16.322], [2.894, 17.066, 16.266], [-1.283, 15.691, 16.326], [-4.747, 18.65, 16.32], [-6.421, 9.856, 16.245], [-7.23, 12.236, 17.974], [-11.488, 10.796, 18.015], [-2.973, 13.712, 17.948], [-6.417, 16.64, 17.92], [1.227, 15.196, 18.001], [-2.163, 18.159, 17.903], [-3.856, 9.31, 17.824], [-8.932, 10.301, 20.454], [-1.313, 8.835, 20.454], [-4.7, 11.767, 20.454], [-8.086, 14.7, 20.454], [-0.467, 13.234, 20.454], [-3.853, 16.166, 20.454], [0.38, 17.632, 20.454], [-9.779, 12.745, 22.066], [-2.16, 11.279, 22.066], [-5.546, 14.211, 22.066], [2.919, 17.144, 22.066], [-1.313, 15.677, 22.066], [-4.7, 18.61, 22.066], [-6.393, 9.812, 22.066], [-7.239, 12.256, 24.465], [-11.472, 10.79, 24.465], [-3.006, 13.722, 24.465], [-6.393, 16.655, 24.465], [1.226, 15.188, 24.465], [-2.16, 18.121, 24.465], [-3.853, 9.324, 24.465], [-8.932, 10.301, 26.078], [-1.313, 8.835, 26.078], [-4.7, 11.767, 26.078], [-8.086, 14.7, 26.078], [-0.467, 13.234, 26.078], [-3.853, 16.166, 26.078], [0.38, 17.632, 26.078]]}, "run_times": ["search of a film's placings with PET-MAD (123 atoms): 95 s on 16 vCPUs (AMD EPYC).", "r²SCAN+rVV10 relaxation of a slab, 5 runs (42 to 123 atoms): 33 to 720 s each on 16 vCPUs (AMD EPYC, Intel Xeon).", "r²SCAN+rVV10 levels of a slab (123 atoms): 207 s on 16 vCPUs (Intel Xeon)."]}